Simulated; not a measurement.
{"formula": "Pt8Zn2Sb", "space_group": "C2/m", "property": "orbital make-up of the electronic states", "method": {"name": "r²SCAN, with Löwdin's projections of the states", "program": "our DFT code", "known_error": "In our tests on 61 crystals, our DFT code and VASP agreed within 0.05 eV on a centre and 1 point on a share nine times in ten, but another choice of orbitals often changes a share by 10 to 60% of itself, and typically moves a centre by 0.1 eV, or by 0.3 for an early metal's d and 0.7 for a metal's p."}, "notes": ["Our DFT code projects the states on free atoms' orbitals, made orthogonal by Löwdin's method, and our own script averages over energy, so counts and shares are approximate.", "A shell's centre is the mean energy of the middle 80% of its filled states, over all its element's atoms, and its marks are the means around their 10% and 90% points. Its count includes its share of the bonds, so a formally empty shell has one too.", "In our tests against measurement (in arXiv:1505.05245 and arXiv:2007.11150), r²SCAN put the d states of Zn and Cd 1.6 to 3.2 eV too high.", "Energies are from the Fermi level, and states are counted down to −12 eV, or −17 for Zn 3d, Sb 5s and Sb 5p. A shell may have gaps between its marks, so its centre is a mean and needn't be a level. Weight in a distant band can pull a mark far out, and the centre too.", "Densities of states are of both spins, and are converged to about 5%, except beside narrow peaks and in dips. Those at the Fermi level are averaged over about 0.1 eV, so beside a steep edge they take in its tail.", "The rest of the states lies in shells that aren't named, such as most elements' outer s, or in no orbital, as between the atoms. Most metals' empty p shells aren't projected on, so their neighbours' counts and shares take in part of that weight.", "These states are calculated without spin–orbit coupling, which would split Pt 5d and Sb 5p."], "structure": {"cell": {"a": 14.131, "b": 4.05, "c": 6.142, "beta": 103.64}, "sites": [["Pt", "4i", 0.0947, 0, 0.4624], ["Pt", "4i", 0.1781, 0, 0.9268], ["Pt", "4i", 0.3434, 0, 0.7737], ["Pt", "4i", 0.457, 0, 0.2679], ["Zn", "4i", 0.2791, 0, 0.3485], ["Sb", "2a", 0, 0, 0]], "relaxed_in": "r²SCAN", "starting_structure": "a calculated one from the Alexandria database"}, "values": {"filled_shells": {"Pt 5d": {"electrons_per_atom": 9.1, "centre_eV": -3.25, "lower_mark_eV": -5.9, "upper_mark_eV": -0.9}, "Zn 3d": {"electrons_per_atom": 10.0, "centre_eV": -7.24, "lower_mark_eV": -7.6, "upper_mark_eV": -6.0}, "Sb 5s": {"electrons_per_atom": 1.6, "centre_eV": -10.6, "lower_mark_eV": -12.2, "upper_mark_eV": -2.5}, "Sb 5p": {"electrons_per_atom": 3.2, "centre_eV": -5.49, "lower_mark_eV": -7.9, "upper_mark_eV": -1.5}}, "states_at_the_fermi_level_per_eV_per_atom": 0.65, "mean_states_per_eV_per_atom_in_ranges_from_the_fermi_level": {"−1.5 to 0 eV": 0.95, "−0.3 to 0 eV": 0.77, "0 to 0.3 eV": 0.53, "0 to 1.5 eV": 0.39}, "shares_at_the_fermi_level_percent": {"Pt 5d": 79, "Sb 5p": 4, "Sb 5s": 2, "the rest": 15}, "states_at_the_fermi_level_per_eV_per_atom_of_its_element": {"Pt 5d": 0.71, "Zn 3d": 0.013, "Sb 5s": 0.12, "Sb 5p": 0.3}}, "ground_state": {"method": "r²SCAN", "program": "our DFT code", "energy_above_hull_meV_per_atom": 97, "magnetic_order": "none"}, "notes_on_the_results": {"notes": ["Within 1.5 eV of the Fermi level the density of states, per eV and atom and averaged over about 0.1 eV, is highest (1.28) at −1.30 eV. Within 1.5 eV of the Fermi level it is lowest (0.26) at +1.10 eV."]}, "run_times": {"this_property": ["Our DFT code, r²SCAN single point with density of states (11 atoms, 486 k-points, 3,179-point k-mesh for the density of states): 2.1 min on 16 vCPUs (Intel Xeon)."]}}